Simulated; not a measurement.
{"formula": "NaFeO2", "space_group": "Pna2_1", "property": "a structure, formation energy and energy above competing phases from up to four learned potentials", "method": {"name": "a look by learned potentials, starting from the crystal as relaxed in r²SCAN+U (U = 2.5 eV on Fe)", "program": "UPET 0.3.1; MACE 0.3.16; ASE 3.30", "run_in": "the learned potential PET-OMATPES", "as_run": ["Learned potentials relaxed the crystal again, with its symmetry kept, so the structure and all values here come from their relaxations and not from DFT's. They give no moments and no gap. This is PET-OMATPES's structure."], "in_general": "Up to four learned potentials, and not DFT, relax the crystal, its elements and its likeliest competing phases: PET-MAD 1.6 and PET-OMATPES, which learned r²SCAN, and PET-OMat and MACE-MPA-0, which learned PBE. The first that suits it gives the values. None has dispersion or tells magnetic orders apart. For nine in ten dense, nonmagnetic crystals, volume was within 1% of r²SCAN's, and energy above competing phases within 25 meV per atom. ASE relaxes each structure, and our own scripts compare their energies. A gas is taken as a solid, with a fixed correction to r²SCAN's gas in the potentials that learned that functional."}, "notes": ["potential | learned from | space group | volume (Å³ per atom) | formation energy (eV per atom) | height above the lowest mixture (meV per atom) | height above the formula's lowest other listed structure (meV per atom)", "PET-OMATPES learned plain r²SCAN, with no Hubbard U and no fitted references, so its energies aren't on the scale of a ground state in r²SCAN+U.", "Fixed settings of the potentials' relaxations of a crystal and its competing phases, unless a run says otherwise: BFGS moves the atoms and the cell together, in steps of up to 0.15 Å, until the forces are under 0.003 eV/Å or ten energies in a row lie within 0.04 meV per atom. It stops after 300 steps, or fewer in a cell of over 20 atoms, and has then settled only if its energy moved by under 2 meV per atom in the last fifth of those steps."], "caution": "Some of these results are doubtful; see the notes after them.", "structure": {"cell": {"a": 5.693, "b": 7.106, "c": 5.373}, "sites": [["Na", "4a", 0.0765, 0.1223, 0], ["Fe", "4a", 0.0691, 0.6268, 0.0135], ["O", "4a", 0.0452, 0.5897, 0.3575], ["O", "4a", 0.1129, 0.1611, 0.4316]], "relaxed_in": "r²SCAN+U (U = 2.5 eV on Fe)", "starting_structure": "a measured one from the Crystallography Open Database"}, "values": {"volume_in_a_learned_potential_at_its_own_relaxed_structure_in_Å³_per_atom": 13.55, "formation_energy_in_a_learned_potential_at_its_own_relaxed_structures_in_eV_per_atom": -1.691, "energy_above_competing_phases_in_a_learned_potential_at_its_own_relaxed_structures_in_meV_per_atom": -39}, "notes_on_the_results": {"notes": ["Learned potentials relaxed the crystal again, with its symmetry kept, so the structure and all values here come from their relaxations and not from DFT's. They give no moments and no gap. This is PET-OMATPES's structure.", "Relaxed NaFeO₂: space group Pna2_1, 16 atoms in the primitive cell, 13.55 Å³ per atom, 3.40 g/cm³", "{\"group\": \"Pna2_1\", \"cell\": {\"a\": 5.709, \"b\": 7.154, \"c\": 5.308}, \"sites\": [[\"Na\", \"4a\", 0.0749, 0.1217, 0], [\"Fe\", \"4a\", 0.0685, 0.6269, 0.0151], [\"O\", \"4a\", 0.0469, 0.5928, 0.3672], [\"O\", \"4a\", 0.1103, 0.159, 0.4347]]}", "Neighbours: Na has 5 O (4 at 2.27 to 2.33 and 1 at 3.02 Å) [distorted NaO₅ trigonal bipyramid]. Fe has 4 O (1 at 1.88, 2 at 1.89 and 1 at 1.90 Å) [FeO₄ tetrahedron, angles 106 to 113°]. O1 has 2 Fe at 1.88 and 1.89 Å (123° apart) and 2 Na at 2.27 and 2.28 Å. O2 has 2 Fe at 1.89 and 1.90 Å (125° apart) and 3 Na (1 at 2.30, 1 at 2.33 and 1 at 3.02 Å). The shortest Na–Fe distance is 3.24 Å, Na–Na 3.29 Å and Fe–Fe 3.31 Å.", "PET-OMATPES | r²SCAN | Pna2_1 | 13.55 | −1.691 | −39 | −9", "PET-OMat | PBE | Pna2_1 | 14.28 | not given | not given | −8", "MACE-MPA-0 | PBE | Pna2_1 | 14.57 | not given | not given | −6", "Each potential's energies are on its own scale. It relaxed the elements too, and the listed phases that were likeliest to compete: 5 compounds of other formulas and one other structure of this formula. In PET-OMATPES the energy above these competing phases is −39 meV per atom, which is the height above the mixture.", "PET-MAD is left out, since it learned from calculations without spin. PET-OMat and MACE-MPA-0 learned the oxides and fluorides of Fe with a Hubbard U and the metal without, so those energies can't be compared. Given the above, the following numbers count as no result, and can be far off. PET-MAD gave a volume of 11.18 Å³ per atom, a formation energy of −1.537 eV per atom, a height of −8 meV per atom above the lowest mixture and a height of −10 meV per atom above the formula's lowest other listed structure. PET-OMat gave a formation energy of −0.849 eV per atom and a height of −43 meV per atom above the lowest mixture. MACE-MPA-0 gave a formation energy of −0.800 eV per atom and a height of −53 meV per atom above the lowest mixture.", "In PET-OMATPES and PET-OMat, the lowest mixture is 65% Na₃Fe₅O₉ (from the Materials Project, space group C2/c) and 35% Na₇Fe₃O₈ (from the Materials Project, space group P-1), by atoms. In MACE-MPA-0 and PET-MAD, it is 61% Na₃Fe₅O₉ (from the Materials Project, space group C2/c) and 39% Na₄Fe₂O₅ (space group P2_1/c), by atoms. In each potential, the formula's lowest other listed structure is NaFeO₂ (from the Materials Project, space group P4_12_12).", "Relaxing the crystal took 21 steps in PET-OMATPES (from PET-OMat's result), 17 steps in PET-OMat and 22 steps in MACE-MPA-0."]}, "run_times": {"this_calculation": ["The learned potentials MACE-MPA-0, PET-MAD, PET-OMat and PET-OMATPES, relaxation in each, 12 runs: from 16 s (1 atom) to 89 s (44 atoms) on 4 vCPUs (AMD EPYC), summing to 11 min."]}}